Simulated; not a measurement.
{"formula": "BaSrSn", "space_group": "Pnma", "property": "lattice thermal conductivity", "of": {"temperature_K": 600}, "method": {"name": "the phonons' Boltzmann equation by relaxation times, with three-phonon and isotope scattering, and wave-like tunnelling between branches, on forces from r²SCAN", "program": "The DFT code and phono3py 4.13, with our own scripts for the force constants", "known_error": "In our tests near 300 K, some in PBEsol, crystals that were too anharmonic for this method or had imaginary modes came out at 0.3 to 4 times the measured value."}, "notes": ["Ba and Sr are ordered here on sites with like surroundings, over which a real sample may mix them at random. The conductivity is the ordered model's. Scattering by disorder is left out, so the disordered alloy's may be several times lower, above all where it mixes unlike masses.", "Wavevectors q are in the reciprocal axes of the conventional cell.", "The values leave out spin–orbit coupling."], "caution": "Some of these results are doubtful; see the notes after them.", "structure": {"cell": {"a": 8.239, "b": 5.645, "c": 10.618}, "sites": [["Ba", "4c", 0.1676, 0.25, 0.0782], ["Sr", "4c", 0.0168, 0.25, 0.6801], ["Sn", "4c", 0.2336, 0.25, 0.3985]], "relaxed_in": "r²SCAN", "starting_structure": "a calculated one from the Open Quantum Materials Database"}, "values": {"conductivity_W_per_m_K": null}, "ground_state": {"method": "r²SCAN", "program": "dft", "energy_above_hull_meV_per_atom": 73, "magnetic_order": "none"}, "notes_on_the_results": {"notes": ["The conductivity isn't settled, since the fitted force constants give imaginary phonons, among them one of 3i cm⁻¹ at q = (1/2, 1/3, 0) (in the Brillouin zone of Pnma), with 49% of its kinetic energy on Ba, 29% on Sn and 22% on Sr, which may be the fit's error or a real instability.", "With the imaginary modes simply left out, phono3py gives 0.55 W/(m K) at 600 K, as a mean over directions, with principal values from 0.51 to 0.59. That is by relaxation times and tunnelling, and without four-phonon scattering. It may be far off, and counts as no value. In our test in DFT, five real crystals with modes of up to 110i cm⁻¹ came out at 0.3 to 1.9 times their measured conductivities.", "A separate calculation of its harmonic spectrum, by frozen waves, found no imaginary mode at its own wavevectors.", "The remaining notes are on the crystal's structure and ground state.", "The crystal lies 73 meV per atom above another structure of this formula, one built by analogy with a form of BaCaSn, in space group Pnma too but with its atoms arranged differently.", "In r²SCAN, a gap as narrow as this crystal's is often half the real one, or less."]}, "run_times": {"this_property": ["Drawing of randomly displaced supercells: 1 s on 4 vCPUs (AMD EPYC).", "r²SCAN single point, 122 runs: from 14 s (36 atoms, 12 k-points) to 6.8 min (60 atoms, 40 k-points) on 16 vCPUs, summing to 2.0 h.", "r²SCAN DFPT permittivity and Born charges with their ground state (12 atoms, 90 k-points, further k-points of its own for the field's response): 2.4 min on 16 vCPUs (Intel Xeon).", "phono3py, harmonic phonons, after a fit of force constants to given forces (12 atoms, 693 q-points): 35 s on 16 vCPUs (Intel Xeon).", "phono3py, phonon Boltzmann transport by relaxation times with three-phonon scattering, after a fit of force constants to given forces (12 atoms, 693 q-points): 1.9 min on 16 vCPUs (Intel Xeon).", "Together these used 33 vCPU-hours."]}}